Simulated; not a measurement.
{"formula": "LiScGeO4", "space_group": "Pnma", "property": "lattice thermal conductivity", "of": {"temperature_K": 300}, "method": {"name": "the phonons' Boltzmann equation with three-phonon, four-phonon and isotope scattering, and wave-like tunnelling between branches, on forces from r²SCAN", "program": "The DFT code, phono3py 4.13 and FourPhonon 1.3, with our own scripts for the force constants", "known_error": "In our tests near 300 K, some in PBEsol, crystals that were too anharmonic for this method or had imaginary modes came out at 0.3 to 4 times the measured value."}, "notes": ["The crystal is taken as perfectly ordered, and any mixing of its elements on one kind of site, as in a solid solution, would usually lower the conductivity, and greatly if their masses differ widely.", "An element's sites are numbered in the order in which the structure lists them.", "Wavevectors q are in the reciprocal axes of the conventional cell.", "The remaining notes are on the crystal's structure and ground state.", "The gap in r²SCAN is typically 20 to 30% too narrow, by our tests."], "caution": "Some of these results are doubtful; see the notes after them.", "values": {"conductivity_W_per_m_K": null}, "structure": {"cell": {"a": 10.653, "b": 5.992, "c": 4.963}, "sites": [["Li", "4a", 0, 0, 0], ["Sc", "4c", 0.2285, 0.25, 0.4966], ["Ge", "4c", 0.4105, 0.25, 0.052], ["O", "4c", 0.0585, 0.25, 0.2982], ["O", "4c", 0.4037, 0.25, 0.7047], ["O", "8d", 0.1723, 0.5296, 0.7155]], "relaxed_in": "r²SCAN", "starting_structure": "a calculated one from the Materials Project"}, "ground_state": {"method": "r²SCAN", "program": "dft", "energy_above_hull_meV_per_atom": 5, "magnetic_order": "none"}, "notes_on_the_results": {"notes": ["The conductivity isn't settled, since at 300 K the calculated widths of its phonons are on average 11.1% of their frequencies, and we trust this perturbation theory only up to 8%. Without four-phonon scattering, whose calculated rates are unsure once they are so high, the mean width would be 5.0%. The fitted force constants give no imaginary phonon.", "The solution itself came to 1.97 W/(m K), as a mean over directions. That and the figures below may be far off, and count as no values. In our tests, crystals that were too anharmonic mostly came out at 0.4 to 0.9 times their measured conductivities, but CuI at 4 times. The force constants were fitted to the forces in 50 randomly displaced supercells, with Born charges found by perturbation theory with r²SCAN.", "By direction, the solution came to 1.63 W/(m K) along a, 2.31 along b and 1.98 along c.", "The heat capacity is 2.72 MJ/(m³ K). In displacements as large as classical thermal motion's, the cubic forces are 15% of the harmonic ones. The strongest bonds set that figure, which says little of a loosely held atom. Over all the modes, most of which carry little heat, the phonons' widths are on average 11.1% of their frequencies, and would be 5.0% without four-phonon scattering. Four-phonon collisions make 32% of the scattering of those that carry the heat.", "Half of the heat is carried by phonons below 56 cm⁻¹, and nine tenths below 389, in a spectrum that reaches 865 and whose widest gap runs from 598 to 652. Half is carried by free paths of over 20 nm, in modes that hold 0.29% of the heat capacity. Half is carried by phonons that are faster than 3.6 km/s, and half by those that live longer than 5.0 ps. These medians follow whichever modes still carry the heat, so more scattering can raise them.", "By frequency, in steps of 100 cm⁻¹ from zero, the shares of the heat are 66, 17, 4, 3, 3, 2 and 3%, with 2% above 700. By branch, counted from the lowest at each wavevector, the first 6 carry 14, 41, 10, 2, 2 and 3%, and the other 78 together 28%.", "These are the 8 modes with the largest shares of the heat on this mesh of 189 wavevectors, each with its number of equivalent wavevectors, its frequency, speed and lifetime, and their joint share: branch 2 at q = (1/3, 0, 1/9), ×4, 53 cm⁻¹, 3.9 km/s, 14 ps, 8.0%; branch 2 at q = (0, 1/7, 1/9), ×4, 47 cm⁻¹, 4.2 km/s, 15 ps, 7.7%; branch 2 at q = (0, 0, 1/9), ×2, 28 cm⁻¹, 3.7 km/s, 25 ps, 5.4%; branch 2 at q = (1/3, 1/7, 1/9), ×8, 61 cm⁻¹, 3.8 km/s, 5.9 ps, 5.4%; branch 3 at q = (0, 1/7, 0), ×2, 56 cm⁻¹, 6.7 km/s, 6.8 ps, 5.3%; branch 2 at q = (0, 1/7, 0), ×2, 32 cm⁻¹, 3.9 km/s, 17 ps, 4.5%; branch 1 at q = (0, 1/7, 1/9), ×4, 42 cm⁻¹, 3.6 km/s, 9.2 ps, 3.7%; branch 2 at q = (1/3, 0, 0), ×2, 40 cm⁻¹, 3.6 km/s, 9.1 ps, 3.0%. The modes nearest Γ also stand for the longer waves that the mesh misses, so their shares, and those of the lowest frequencies, depend on the mesh. The four-phonon rates are sampled at random, so the lifetime and share of a mode that is scattered mostly that way can be far off.", "It would be 57% higher without four-phonon scattering, 1% higher with one isotope of each element, and the same by relaxation times. Tunnelling between modes gives 34% of it, or 0.66 W/(m K), which is left out of the shares of the heat above. Our own correction for the longest sound waves, which phono3py's mesh samples poorly, gives 13% of the conductivity. In grains of 100 nm, whose walls scatter every phonon, it is 1.69 W/(m K), or 86% as much. That includes 0.66 W/(m K) of tunnelling, which was calculated again with the walls' scattering added to the modes' widths. Of the heat in those grains, tunnelling aside, half is carried below 67 cm⁻¹ and nine tenths below 473, and the lowest three branches carry 56%. With tunnelling, the conductivity within such a grain is 1.46 W/(m K) along a, 2.00 along b and 1.62 along c. Tunnelling isn't calculated again for the mean values without four-phonon scattering and with one isotope of each element, but is held at 0.66 W/(m K).", "By the fitted force constants, the lowest optical mode at Γ is 65 cm⁻¹, with 56% of its kinetic energy on Li, 21% on O (17% on O3) and 18% on Ge; and the lowest mode of the waves that double the cell, at q = (1/2, 0, 0), is 53 cm⁻¹, moving the atoms mostly along b, with 33% of its kinetic energy on Ge, 31% on O (20% on O3), 19% on Li and 17% on Sc. A mode can be low because its atoms are heavy, so these shares needn't show which atom is held most loosely.", "At 300 K its phonons are strongly damped. Heat then also shifts their frequencies, which is left out, and can change the value by a third or more.", "A separate calculation of its harmonic spectrum, by frozen waves, found no imaginary mode at its own wavevectors."]}, "run_times": {"this_property": ["Drawing of randomly displaced supercells: 2 s on 4 vCPUs (AMD EPYC).", "r²SCAN single point, 54 runs: from 8 s (84 atoms, 4 k-points) to 27 s (140 atoms, 6 k-points) on 16 vCPUs (AMD EPYC), summing to 12 min.", "r²SCAN DFPT permittivity and Born charges with their ground state (28 atoms, 36 k-points, further k-points of its own for the field's response): 22 s on 16 vCPUs (AMD EPYC).", "phono3py and FourPhonon, phonon Boltzmann transport with three-phonon scattering and randomly sampled four-phonon processes, after a fit of force constants to given forces (28 atoms, 189 three-phonon q-points): 6.1 min on 16 vCPUs (AMD EPYC).", "Together these used 4.9 vCPU-hours."]}}